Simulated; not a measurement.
{"formula": "Ba4Pt2Bi5", "space_group": "P2/m", "property": "Bader charges", "method": {"name": "r²SCAN+rVV10, with Bader's analysis of the density", "program": "our DFT code", "known_error": "In our tests on over 100 crystals, our DFT code's and VASP's mean charges of an element differed by 0.01 e in the median, and by about 0.3 e at most, in perchlorates, where our DFT code's match a calculation with all the electrons."}, "notes": ["Sites are numbered by element in the order of the structure's list, and are given only where an element's atoms differ by 0.05 e or more.", "A Bader charge is not an oxidation state: in a salt it's usually smaller, and in an alloy it also counts how the atoms share the space.", "Our own script averages the atoms' charges, and gives any maximum of the density on a bond between two like atoms of a non-metal or metalloid to those atoms.", "Electrons between the atoms, as in an electride, count as an atom's unless the density has a maximum there.", "The values leave out spin–orbit coupling."], "structure": {"cell": {"a": 8.013, "b": 4.965, "c": 9.451, "beta": 90.48}, "sites": [["Ba", "2m", 0.2632, 0, 0.4013], ["Ba", "2m", 0.279, 0, 0.8655], ["Pt", "2n", 0.4157, 0.5, 0.6187], ["Bi", "1b", 0, 0.5, 0], ["Bi", "2n", 0.0786, 0.5, 0.6559], ["Bi", "2n", 0.3891, 0.5, 0.137]], "relaxed_in": "r²SCAN+rVV10", "starting_structure": "a calculated one from the Alexandria database"}, "values": {"mean_charges_e": {"Ba": 1.28, "Pt": -1.05, "Bi": -0.6}, "charges_of_unlike_sites_e": {"Ba1": 1.32, "Ba2": 1.25}, "mean_basin_volumes_Å3": {"Ba": 28.7, "Pt": 30.3, "Bi": 40.1}}, "ground_state": {"method": "r²SCAN+rVV10", "program": "our DFT code", "energy_above_hull_meV_per_atom": 44, "magnetic_order": "none"}, "run_times": {"this_property": ["Our DFT code, r²SCAN+rVV10 single point with Bader charges (11 atoms, 240 k-points): 24 s on 16 vCPUs (AMD EPYC)."]}}